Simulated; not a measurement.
{"formula": "Sr2AlO3Cl", "space_group": "P4/nmm", "property": "band gap", "method": {"name": "HSE06, without phonons or spin–orbit coupling, but for the values that name the coupling", "program": "dft", "known_error": "In our tests on crystals other than halides to which it gave 4 to 6 eV, HSE06 missed 14 measured band gaps by 0.4 eV on average, nearly always too narrow, and 28 edges of absorption by as much, either way."}, "structure": {"origin_choice": 2, "cell": {"a": 3.79, "c": 14.785}, "sites": [["Sr", "2c", 0.25, 0.25, 0.0909], ["Sr", "2c", 0.25, 0.25, 0.3348], ["Al", "2c", 0.25, 0.25, 0.8007], ["O", "2c", 0.25, 0.25, 0.9224], ["O", "4f", 0.75, 0.25, 0.2224], ["Cl", "2c", 0.25, 0.25, 0.5815]], "relaxed_in": "r²SCAN", "starting_structure": "a calculated one from the Open Quantum Materials Database"}, "values": {"band_gap_eV": 5.4, "gap_type": "indirect", "valence_top_at": "A", "conduction_bottom_at": "Γ", "least_direct_gap_eV": 6.17, "least_direct_gap_at": "Γ", "band_gap_with_spin_orbit_eV": 5.4}, "ground_state": {"method": "r²SCAN", "program": "dft", "energy_above_hull_meV_per_atom": 31, "band_gap_eV": 4.34, "magnetic_order": "none"}, "notes_on_the_results": {"notes": ["Spin–orbit coupling doesn't change the gap in r²SCAN on this structure, and so is taken not to change HSE06's."]}, "run_times": {"this_property": ["HSE06 single point with band energies (14 atoms, 36 k-points, bands at 3 k-points): 14 s on 16 vCPUs (Intel Xeon).", "r²SCAN+SOC single point with band energies (14 atoms, 50 k-points, with a search for the band edges over many further k-points): 9 s on 16 vCPUs (Intel Xeon).", "Together these used 6.1 vCPU-minutes.", "Of these, the runs added for a study of the band edges with spin–orbit coupling (methods run: r²SCAN+SOC) used 2.4 vCPU-minutes.", "A calculation may also rest on runs that weren't added for it."]}}